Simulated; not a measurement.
{"formula": "HoFe6Ga6", "space_group": "Immm", "property": "magnetic ground state among collinear orders", "method": {"name": "r²SCAN", "program": "our DFT code", "known_error": "On metals of V to Ni other than oxides and halides in our tests, it told rightly whether a magnet has a net moment or is an antiferromagnet in 82 of 96, made strong magnets' net moments 14% too large on average, and gave moments to 13 of 22 that have no magnetic order. Its competing phases and elements may have used one too. Put on one zero, their energies agreed within 0.13 meV per atom in nine of ten, but about one magnetic run in fifty ended in another state."}, "notes": ["The moments are spins alone, and a site's is that within a sphere whose radius is about 0.4 of its atom's shortest bond.", "A label such as Fe1 counts that element's sites, in the structure's order.", "The polarisation is averaged over about 0.1 eV.", "Moments that are too large can reverse the polarisation's sign, as they do in iron.", "Ho is calculated as trivalent, with its 4f electrons held in the core, so their moment and levels are left out. Its PAW file is pslibrary's, regenerated with an added f projector that was set by agreement with VASP.", "In our tests r²SCAN made most magnetic metals' net moments too large, a few by over half. A weak moment can be several times too large, and even a large one may not be real."], "caution": "Some of these results are doubtful; see the notes after them.", "structure": {"cell": {"a": 5.003, "b": 8.536, "c": 8.606}, "sites": [["Ho", "2a", 0, 0, 0], ["Fe", "4h", 0, 0.258, 0.5], ["Fe", "8k", 0.25, 0.25, 0.25], ["Ga", "4g", 0, 0.3332, 0], ["Ga", "4i", 0, 0, 0.3453], ["Ga", "4j", 0.5, 0, 0.1869]], "relaxed_in": "r²SCAN", "starting_structure": "a calculated one from the Materials Project"}, "values": {"magnetic_order_without_4f_moments": "ferromagnetic", "kind_of_order_is_decided_in_this_method": true, "net_moment_without_4f_moments_μB_per_formula_unit": 13.07, "magnetisation_without_4f_moments_T": 0.83, "site_moments_without_4f_moments_μB": {"Ho": -0.15, "Fe1": 2.45, "Fe2": 2.41, "Ga1": -0.06, "Ga2": -0.08, "Ga3": -0.08}, "spin_polarisation_at_fermi_level_percent_without_4f_moments": 49, "list_of_orders": [{"order": "parallel spins", "energy_meV_per_magnetic_atom": 0}, {"order": "spins opposed in none of the Fe1–Fe2 pairs at 2.49 Å, none of the Fe2–Fe2 pairs at 2.50 Å and half of the Fe1–Fe1 pairs at 4.13 Å", "energy_meV_per_magnetic_atom": 8.5}, {"order": "spins opposed in none of the Fe1–Fe2 pairs at 2.49 Å, none of the Fe2–Fe2 pairs at 2.50 Å and all of the Fe1–Fe1 pairs at 4.13 Å", "energy_meV_per_magnetic_atom": 28}, {"order": "spins opposed in all of the Fe1–Fe2 pairs at 2.49 Å, none of the Fe2–Fe2 pairs at 2.50 Å and all of the Fe1–Fe1 pairs at 4.13 Å", "energy_meV_per_magnetic_atom": 300}]}, "ground_state": {"method": "r²SCAN", "program": "our DFT code", "energy_above_hull_meV_per_atom": 0}, "notes_on_the_results": {"notes": ["By their coarse meshes of k-points, the list's energies can be several meV off.", "This is the lowest state found from 13 collinear starts. The list's distances and energies, per Fe, are from rougher runs with fewer k-points, on the structure relaxed from parallel spins. With the two compared states relaxed and with the full k-points, the best other state lies 7.4 meV per Fe higher. The best other state turns over less often than the simplest orders do, as with two layers up and two down. Against parallel spins, one of the simplest lies at +25 meV per Fe with the full k-points, and any that had only a rougher run may lie lower. The list leaves out further states, from +127 up."]}}